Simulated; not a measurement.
{"formula": "Ag2NpI8", "space_group": "C2/m", "property": "orbital make-up of the electronic states", "method": {"name": "r²SCAN+rVV10, with Löwdin's projections of the states", "program": "our DFT code", "known_error": "In our tests on 61 crystals, our DFT code and VASP agreed within 0.05 eV on a centre and 1 point on a share nine times in ten, but another choice of orbitals often changes a share by 10 to 60% of itself, and typically moves a centre by 0.1 eV, or by 0.3 for an early metal's d and 0.7 for a metal's p."}, "notes": ["Our DFT code projects the states on free atoms' orbitals, made orthogonal by Löwdin's method, and our own script averages over energy, so counts and shares are approximate.", "A shell's centre is the mean energy of the middle 80% of its filled states, over all its element's atoms, and its marks are the means around their 10% and 90% points. Its count includes its share of the bonds, so a formally empty shell has one too.", "Energies are from the valence-band top, and states are counted down to −12 eV, or −17 for Np 6d and I 5p. A shell may have gaps between its marks, so its centre is a mean and needn't be a level. Weight in a distant band can pull a mark far out, and the centre too.", "In reality the 5f states of Np are much changed by spin–orbit coupling and by correlation, which are left out, so their figures are only a rough guide.", "The shares of the highest filled and the lowest empty state are means over any states that are degenerate with them. Those within 0.3 eV can differ, since a flatter band nearby can outweigh that state.", "The rest of the states lies in shells that aren't named, such as most elements' outer s, or in no orbital, as between the atoms. Most metals' empty p shells aren't projected on, so their neighbours' counts and shares take in part of that weight.", "The d shell of Np is wide enough to take in part of the neighbours' states, so its weight in the filled states can be too high.", "These states are calculated without spin–orbit coupling, which would split I 5p.", "The remaining notes are on the crystal's structure and ground state.", "A partly filled 5f shell has several states in r²SCAN, and a calculation can end in one that is up to 0.1 eV per atom above the lowest, with another gap and another ranking of the magnetic orders.", "The ground state's moments on neptunium are the spins alone, without the orbital moments that spin–orbit coupling brings. The real moments on neptunium, and their order, may be quite different, or they may vanish.", "r²SCAN puts the filled 5f levels of neptunium too high and the empty ones too low, so the real gap may be much wider than r²SCAN's, as it was by 1.5 to 2 eV in our tests of three dioxides.", "r²SCAN+rVV10 can choose the wrong magnetic order, or give one to a crystal that really has none."], "caution": "The crystal's structure or ground state is in some doubt; see the notes after the results.", "structure": {"cell": {"a": 11.672, "b": 11.551, "c": 7.109, "beta": 107.5}, "sites": [["Ag", "4i", 0.1356, 0, 0.603], ["Np", "2a", 0, 0, 0], ["I", "4i", 0.2458, 0, 0.3101], ["I", "4i", 0.4172, 0, 0.8167], ["I", "8j", 0.0873, 0.1927, 0.7964]], "relaxed_in": "r²SCAN+rVV10", "starting_structure": "a calculated one from the Alexandria database"}, "values": {"filled_shells": {"Ag 4d": {"electrons_per_atom": 9.9, "centre_eV": -3.27, "lower_mark_eV": -3.9, "upper_mark_eV": -1.5}, "Np 6d": {"electrons_per_atom": 2.4, "centre_eV": null, "lower_mark_eV": null, "upper_mark_eV": -1.2}, "Np 5f": {"electrons_per_atom": 4.0, "centre_eV": -0.97, "lower_mark_eV": -1.6, "upper_mark_eV": -0.4}, "I 5p": {"electrons_per_atom": 5.2, "centre_eV": -1.78, "lower_mark_eV": -3.8, "upper_mark_eV": -0.4}}, "shares_within_0.3_eV_of_the_valence_band_top_percent": {"I 5p": 84, "Np 5f": 8, "Ag 4d": 7, "Np 6d": 1, "the rest": 1}, "shares_within_0.3_eV_of_the_conduction_band_bottom_percent": {"Np 5f": 76, "I 5p": 22, "Ag 4d": 1, "the rest": 2}, "shares_of_the_highest_filled_state_percent": {"I 5p": 93, "Ag 4d": 5, "Np 5f": 1, "the rest": 1}, "shares_of_the_lowest_empty_state_percent": {"Np 5f": 81, "I 5p": 17, "Ag 4d": 1, "the rest": 1}}, "ground_state": {"method": "r²SCAN+rVV10", "program": "our DFT code", "energy_above_hull_meV_per_atom": 29, "magnetic_order": "antiferromagnetic"}, "notes_on_the_results": {"notes": ["Part of Np 6d lies far down, among the s bands, which pull its lower mark down to −12.0 eV, and can pull its centre too, which comes out at −3.41 eV, so neither is given as a value.", "The remaining notes are on the crystal's structure and ground state.", "The crystal's relaxation moved far from the starting structure."]}, "run_times": {"this_property": ["Our DFT code, r²SCAN+rVV10 single point with density of states, with its SCF unconverged (22 atoms, 36 k-points, 210-point k-mesh for the density of states, spin-polarised): 8.8 min on 16 vCPUs (Intel Xeon).", "Our DFT code, r²SCAN+rVV10 single point with density of states (22 atoms, 36 k-points, 210-point k-mesh for the density of states, spin-polarised): 30 min on 32 vCPUs (Intel Xeon).", "Together these used 18 vCPU-hours."]}}